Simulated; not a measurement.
{"formula": "VOF3", "space_group": "Pm", "property": "refractive index and optical absorption", "method": {"name": "r²SCAN+rVV10 by independent particles, moved to HSE06's gap, without excitons, local fields, phonons or spin–orbit coupling", "program": "dft", "known_error": "In our tests on 54 crystals with direct gaps over 1.2 eV, it missed the refractive index measured below the gap by 3% on average, while Abbe numbers were about a quarter too high, and absorption near the edge was often only half the measured."}, "notes": ["Local fields would lower the index and the absorption most for light polarised perpendicular to its layers. In our tests on four layered semiconductors, that index less the one within the layers was 0.2 to 0.6 too high, so a large birefringence may be half the real one, and a small one many times too small or of the wrong sign.", "The onsets share the error of HSE06's gap. In our tests on 35 oxides of early transition metals to which it gave over 4 eV, HSE06's gap was always wider than the measured one, mostly an edge of absorption, by 1.0 eV on average.", "Coordinates of k are in the reciprocal axes of the conventional cell.", "The remaining notes are on the crystal's structure and ground state.", "In our tests on thirteen oxides of pentavalent V, the gap in r²SCAN was from 13% narrower than the measured one to 30% wider, and more often wider."], "values": {"refractive_index_at_long_wavelengths": 1.85, "electronic_permittivity": 3.43, "refractive_index_at_589_nm": 1.89, "refractive_index_at_589_nm_by_polarisation": {"at 46° from a": 1.8, "along b": 1.9, "at 43° from c": 1.98}, "birefringence_at_long_wavelengths": 0.174, "birefringence_at_589_nm": 0.183, "abbe_number": 28, "onset_of_direct_absorption_at_1_per_μm_eV": 5.08, "onset_above_band_gap_eV": 0.35, "onset_of_direct_absorption_at_10_per_μm_eV": 5.36, "direct_absorption_at_589_nm_per_μm": 0, "efficiency_of_an_ideal_solar_cell_0.5_μm_thick_by_direct_absorption_percent": 0.0}, "structure": {"cell": {"a": 5.537, "b": 7.855, "c": 5.546, "beta": 93.13}, "sites": [["V", "1a", 0, 0, 0], ["V", "1a", 0.4913, 0, 0.5563], ["V", "1b", 0.1156, 0.5, 0.4513], ["V", "1b", 0.6146, 0.5, 0.9514], ["O", "1a", 0.2952, 0, 0.7557], ["O", "1a", 0.7923, 0, 0.7869], ["O", "1b", 0.3181, 0.5, 0.2654], ["O", "1b", 0.8131, 0.5, 0.7612], ["F", "1a", 0.3174, 0, 0.2785], ["F", "1a", 0.8322, 0, 0.2562], ["F", "1b", 0.3337, 0.5, 0.7508], ["F", "1b", 0.8385, 0.5, 0.2462], ["F", "2c", 0.0744, 0.2863, 0.5206], ["F", "2c", 0.0866, 0.2126, 0.0146], ["F", "2c", 0.577, 0.2113, 0.5224], ["F", "2c", 0.5777, 0.2865, 0.0241]], "relaxed_in": "r²SCAN+rVV10", "starting_structure": "a calculated one from the Materials Project"}, "ground_state": {"method": "r²SCAN+rVV10", "program": "dft", "energy_above_hull_meV_per_atom": 19, "magnetic_order": "none"}, "notes_on_the_results": {"notes": ["Every transition is moved up by 1.54 eV, which makes the least direct gap 4.78 eV, as in HSE06. The band gap in HSE06 is 4.73 eV, and without phonons nothing is absorbed between the two.", "The transition across r²SCAN+rVV10's least direct gap, at the zone-boundary point k = (0.5, 0, −0.5), is forbidden or nearly so: its Kane energy 2|p|²/m is under 0.01 eV. The first transition at that point whose mean Kane energy is 1 eV or more lies 1.87 eV higher.", "Direct absorption that is under 1 per μm, but can still matter in a thick piece, begins at the least direct gap of 4.78 eV.", "Some polarisation reaches 1 per μm at 5.04 eV, and at 5.21 eV all of them do, a spread of 0.17 eV. The first polarisation lies at 31° from c and the last at 40° from c, 71° apart.", "Up to 12 eV, the mean ε₂, smoothed by 0.1 eV, has a peak of 7.5 at 6.7 eV.", "The remaining notes are on the crystal's structure and ground state.", "The crystal's relaxation began in space group P1 with 20 atoms in the primitive cell, and ended within 0.03 Å of the higher symmetry of space group Pm.", "The crystal lies 19 meV per atom above another structure of this formula, one from our own calculations in space group P2_1/c."]}, "run_times": {"this_property": ["HSE06 single point with band energies (20 atoms, 24 k-points, bands at 5 k-points): 22 s on 16 vCPUs (Intel Xeon).", "r²SCAN+rVV10 single point with independent-particle optics (20 atoms, 72 k-points, 36-point k-mesh for the optics, 155 bands, k·p interpolation between the k-points): 4.3 min on 4 vCPUs (AMD EPYC).", "r²SCAN+rVV10 single point with independent-particle optics (20 atoms, 72 k-points, 1 k-point for the optics, 51 empty bands): 68 s on 4 vCPUs (AMD EPYC).", "Together these used 28 vCPU-minutes."]}}